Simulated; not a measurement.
{"series": "Capture at the (+3/+2) level of N_O in crystalline InGaZnO₄, with Ga and Zn ordered in rows, alone and with a neighbouring defect", "what_changes": "the neighbour", "about": "These values are gathered from the members' own records, and the series may have further members that aren't given here. A pair of members is compared in the methods that have both. The methods disagree on it if two put it in opposite orders, each by more than any stated margin, and it's otherwise too close to tell if one is within that margin. Signs are counted likewise. A percentage is null where the mean size is within the margin. Agreement between methods doesn't show that they're right.", "quantities": [{"quantity": "the level above the valence band, in eV", "methods_and_checks": ["DFT, in supercells of 120 to 224 sites, with the screened hybrid HSE06, r²SCAN with 1/ε∞ of exact exchange (DD-r²SCAN), the middle-range hybrid HISS and plain r²SCAN. Each has its own band edges and its own curves, along the line between the two charges' minima. A small v is a vacancy. HSE06's levels passed their lab check, missing 55 measured ones, mostly in Si, Ge and GaN, by 0.13 eV on average (10% of the gap), while HISS's and r²SCAN's failed it. HSE06's differences within a host missed by 0.14 eV, nearly their own mean size, its only three in oxides were about 0.4 eV too shallow, and no gate oxide or silicon nitride was checked."], "members": [{"member": "N_O", "note": "It lies on site 1 of O's 4 kinds (2 Ga and 2 Zn at a mean 1.99 Å in the crystal). +3 is never the stable charge. +2 is never the stable charge. Its own record has further notes.", "HSE06": 1.05, "DD-r²SCAN": 1.66, "HISS": 1.57}, {"member": "N_O–v_O", "note": "It lies on site 3 of O's 4 kinds (2 Ga and 2 Zn at a mean 2.03 Å in the crystal) and site 4 of O's 4 kinds (3 In and 1 Zn at a mean 2.12 Å in the crystal). +3 is never the stable charge. Its own record has further notes. Its +3 is a form that was reached from a neighbouring charge, 0.27 eV (9% of the gap) under the search's, and other members may have such a form uncounted. It's outside the gap in r²SCAN.", "HSE06": 0.72, "r²SCAN": -0.47}, {"member": "N_O–v_Zn", "note": "Its own record has further notes. In N_O–v_Zn(+3), N has left its site. In N_O–v_Zn(+2), N has left its site.", "HSE06": 1.63, "r²SCAN": 0.66}, {"member": "N_O–H_i", "note": "It lies on site 3 of O's 4 kinds (2 Ga and 2 Zn at a mean 2.03 Å in the crystal). +3 is never the stable charge. +2 is never the stable charge. Its own record has further notes. It's outside the gap in r²SCAN.", "HSE06": 0.96, "r²SCAN": -0.01}, {"member": "N_O–N_O", "note": "It lies on site 1 of O's 4 kinds (2 Ga and 2 Zn at a mean 1.99 Å in the crystal) and site 2 of O's 4 kinds (1 Ga and 3 In at a mean 2.15 Å in the crystal). Its own record has further notes. In N_O–N_O(+3), N has left its site.", "HSE06": 1.91, "DD-r²SCAN": 2.41, "HISS": 2.48, "r²SCAN": 0.94}, {"member": "F_O–N_O", "note": "It lies on site 1 of O's 4 kinds (2 Ga and 2 Zn at a mean 1.99 Å in the crystal) and site 3 of O's 4 kinds (2 Ga and 2 Zn at a mean 2.03 Å in the crystal). +2 is never the stable charge. Its own record has further notes. It's outside the gap in r²SCAN.", "DD-r²SCAN": 1.36, "HISS": 1.33}, {"member": "Mg_Zn–N_O", "note": "It lies on site 1 of O's 4 kinds (2 Ga and 2 Zn at a mean 1.99 Å in the crystal). +3 is never the stable charge. +2 is never the stable charge. Its own record has further notes. It's outside the gap in r²SCAN.", "HSE06": 0.79, "DD-r²SCAN": 1.41, "HISS": 1.37}, {"member": "Al_Ga–N_O", "note": "It lies on site 1 of O's 4 kinds (2 Ga and 2 Zn at a mean 1.99 Å in the crystal). +3 is never the stable charge. Its own record has further notes. It's outside the gap in r²SCAN.", "HSE06": 0.69, "DD-r²SCAN": 1.34, "HISS": 1.27, "r²SCAN": -0.23}, {"member": "N_O–Si_Ga", "note": "It lies on site 3 of O's 4 kinds (2 Ga and 2 Zn at a mean 2.03 Å in the crystal). Its own record has further notes. It's outside the gap in r²SCAN.", "HSE06": 0.66, "DD-r²SCAN": 1.27, "HISS": 1.27, "r²SCAN": -0.3}, {"member": "N_O–Sn_Ga", "note": "It lies on site 3 of O's 4 kinds (2 Ga and 2 Zn at a mean 2.03 Å in the crystal). +2 is never the stable charge. Its own record has further notes. It's outside the gap in r²SCAN.", "HSE06": 0.58, "DD-r²SCAN": 1.19, "HISS": 1.2, "r²SCAN": -0.36}]}, {"quantity": "the mean of the two charges' relaxation energies, in eV", "methods_and_checks": ["DFT, in supercells of 120 to 224 sites, with the screened hybrid HSE06, r²SCAN with 1/ε∞ of exact exchange (DD-r²SCAN), the middle-range hybrid HISS and plain r²SCAN. Each has its own band edges and its own curves, along the line between the two charges' minima. A small v is a vacancy. These missed their lab check: 20 in HSE06, mostly in GaN, were too large by 0.17 eV on average (53% of their mean), as an offset and not a factor, though changes within a host were good to 28%."], "members": [{"member": "N_O", "note": "It lies on site 1 of O's 4 kinds (2 Ga and 2 Zn at a mean 1.99 Å in the crystal). +3 is never the stable charge. +2 is never the stable charge. Its own record has further notes. r²SCAN's rests on an extended curve.", "HSE06": 1.47, "DD-r²SCAN": 1.59, "HISS": 1.66, "r²SCAN": 1.19}, {"member": "N_O–v_O", "note": "It lies on site 3 of O's 4 kinds (2 Ga and 2 Zn at a mean 2.03 Å in the crystal) and site 4 of O's 4 kinds (3 In and 1 Zn at a mean 2.12 Å in the crystal). +3 is never the stable charge. Its own record has further notes. Its +3 is a form that was reached from a neighbouring charge, 0.27 eV (9% of the gap) under the search's, and other members may have such a form uncounted. HSE06's and r²SCAN's rest on an extended curve."}, {"member": "N_O–v_Zn", "note": "Its own record has further notes. In N_O–v_Zn(+3), N has left its site. In N_O–v_Zn(+2), N has left its site. HSE06's and r²SCAN's rest on an extended curve.", "HSE06": 1.48, "r²SCAN": 1.24}, {"member": "N_O–H_i", "note": "It lies on site 3 of O's 4 kinds (2 Ga and 2 Zn at a mean 2.03 Å in the crystal). +3 is never the stable charge. +2 is never the stable charge. Its own record has further notes. r²SCAN's rests on an extended curve.", "HSE06": 1.41, "r²SCAN": 1.22}, {"member": "N_O–N_O", "note": "It lies on site 1 of O's 4 kinds (2 Ga and 2 Zn at a mean 1.99 Å in the crystal) and site 2 of O's 4 kinds (1 Ga and 3 In at a mean 2.15 Å in the crystal). Its own record has further notes. In N_O–N_O(+3), N has left its site. HSE06's and r²SCAN's rest on an extended curve.", "HSE06": 1.52, "DD-r²SCAN": 1.61, "HISS": 1.69, "r²SCAN": 1.23}, {"member": "F_O–N_O", "note": "It lies on site 1 of O's 4 kinds (2 Ga and 2 Zn at a mean 1.99 Å in the crystal) and site 3 of O's 4 kinds (2 Ga and 2 Zn at a mean 2.03 Å in the crystal). +2 is never the stable charge. Its own record has further notes. r²SCAN's rests on an extended curve.", "HSE06": 1.39, "DD-r²SCAN": 1.51, "HISS": 1.59, "r²SCAN": 1.17}, {"member": "Mg_Zn–N_O", "note": "It lies on site 1 of O's 4 kinds (2 Ga and 2 Zn at a mean 1.99 Å in the crystal). +3 is never the stable charge. +2 is never the stable charge. Its own record has further notes. r²SCAN's rests on an extended curve.", "HSE06": 1.44, "DD-r²SCAN": 1.55, "HISS": 1.63, "r²SCAN": 1.24}, {"member": "Al_Ga–N_O", "note": "It lies on site 1 of O's 4 kinds (2 Ga and 2 Zn at a mean 1.99 Å in the crystal). +3 is never the stable charge. Its own record has further notes. r²SCAN's rests on an extended curve.", "HSE06": 1.46, "DD-r²SCAN": 1.59, "HISS": 1.68, "r²SCAN": 1.19}, {"member": "N_O–Si_Ga", "note": "It lies on site 3 of O's 4 kinds (2 Ga and 2 Zn at a mean 2.03 Å in the crystal). Its own record has further notes. HSE06's and r²SCAN's rest on an extended curve.", "HSE06": 1.63, "DD-r²SCAN": 1.74, "HISS": 1.84, "r²SCAN": 1.31}, {"member": "N_O–Sn_Ga", "note": "It lies on site 3 of O's 4 kinds (2 Ga and 2 Zn at a mean 2.03 Å in the crystal). +2 is never the stable charge. Its own record has further notes. r²SCAN's rests on an extended curve.", "HSE06": 1.31, "DD-r²SCAN": 1.42, "HISS": 1.49}]}, {"quantity": "the classical barrier to capturing an electron, in eV, where the level is in the gap and the curves give one under 2.5", "methods_and_checks": ["DFT, in supercells of 120 to 224 sites, with the screened hybrid HSE06, r²SCAN with 1/ε∞ of exact exchange (DD-r²SCAN), the middle-range hybrid HISS and plain r²SCAN. Each has its own band edges and its own curves, along the line between the two charges' minima. A small v is a vacancy. These missed their lab check: half of 16 in HSE06 were 0.12 to 2.3 eV where the measured activation energy is under 0.09, so a high one doesn't show that the real capture is slow."], "members": [{"member": "N_O", "note": "It lies on site 1 of O's 4 kinds (2 Ga and 2 Zn at a mean 1.99 Å in the crystal). +3 is never the stable charge. +2 is never the stable charge. Its own record has further notes. HSE06's, DD-r²SCAN's and r²SCAN's rest on an extended curve.", "HSE06": 0.02, "DD-r²SCAN": 0.09, "HISS": 0.07, "r²SCAN": 0.02}, {"member": "N_O–v_O", "note": "It lies on site 3 of O's 4 kinds (2 Ga and 2 Zn at a mean 2.03 Å in the crystal) and site 4 of O's 4 kinds (3 In and 1 Zn at a mean 2.12 Å in the crystal). +3 is never the stable charge. Its own record has further notes. Its +3 is a form that was reached from a neighbouring charge, 0.27 eV (9% of the gap) under the search's, and other members may have such a form uncounted. HSE06's rests on an extended curve."}, {"member": "N_O–v_Zn", "note": "Its own record has further notes. In N_O–v_Zn(+3), N has left its site. In N_O–v_Zn(+2), N has left its site. HSE06's and r²SCAN's rest on an extended curve.", "HSE06": 0.0, "r²SCAN": 0.01}, {"member": "N_O–H_i", "note": "It lies on site 3 of O's 4 kinds (2 Ga and 2 Zn at a mean 2.03 Å in the crystal). +3 is never the stable charge. +2 is never the stable charge. Its own record has further notes.", "HSE06": 0.05}, {"member": "N_O–N_O", "note": "It lies on site 1 of O's 4 kinds (2 Ga and 2 Zn at a mean 1.99 Å in the crystal) and site 2 of O's 4 kinds (1 Ga and 3 In at a mean 2.15 Å in the crystal). Its own record has further notes. In N_O–N_O(+3), N has left its site. HSE06's, DD-r²SCAN's and r²SCAN's rest on an extended curve.", "HSE06": 0.03, "DD-r²SCAN": 0.0, "HISS": 0.0, "r²SCAN": 0.04}, {"member": "F_O–N_O", "note": "It lies on site 1 of O's 4 kinds (2 Ga and 2 Zn at a mean 1.99 Å in the crystal) and site 3 of O's 4 kinds (2 Ga and 2 Zn at a mean 2.03 Å in the crystal). +2 is never the stable charge. Its own record has further notes. DD-r²SCAN's rests on an extended curve."}, {"member": "Mg_Zn–N_O", "note": "It lies on site 1 of O's 4 kinds (2 Ga and 2 Zn at a mean 1.99 Å in the crystal). +3 is never the stable charge. +2 is never the stable charge. Its own record has further notes. HSE06's rests on an extended curve.", "HSE06": 0.08}, {"member": "Al_Ga–N_O", "note": "It lies on site 1 of O's 4 kinds (2 Ga and 2 Zn at a mean 1.99 Å in the crystal). +3 is never the stable charge. Its own record has further notes."}, {"member": "N_O–Si_Ga", "note": "It lies on site 3 of O's 4 kinds (2 Ga and 2 Zn at a mean 2.03 Å in the crystal). Its own record has further notes.", "HSE06": 0.08}, {"member": "N_O–Sn_Ga", "note": "It lies on site 3 of O's 4 kinds (2 Ga and 2 Zn at a mean 2.03 Å in the crystal). +2 is never the stable charge. Its own record has further notes."}]}, {"quantity": "the classical barrier to capturing a hole, in eV, where the level is in the gap and the curves give one under 2.5", "methods_and_checks": ["DFT, in supercells of 120 to 224 sites, with the screened hybrid HSE06, r²SCAN with 1/ε∞ of exact exchange (DD-r²SCAN), the middle-range hybrid HISS and plain r²SCAN. Each has its own band edges and its own curves, along the line between the two charges' minima. A small v is a vacancy. These missed their lab check: half of 16 in HSE06 were 0.12 to 2.3 eV where the measured activation energy is under 0.09, so a high one doesn't show that the real capture is slow."], "members": [{"member": "N_O", "note": "It lies on site 1 of O's 4 kinds (2 Ga and 2 Zn at a mean 1.99 Å in the crystal). +3 is never the stable charge. +2 is never the stable charge. Its own record has further notes.", "HSE06": 0.02, "DD-r²SCAN": 0.01, "HISS": 0.0}, {"member": "N_O–v_O", "note": "It lies on site 3 of O's 4 kinds (2 Ga and 2 Zn at a mean 2.03 Å in the crystal) and site 4 of O's 4 kinds (3 In and 1 Zn at a mean 2.12 Å in the crystal). +3 is never the stable charge. Its own record has further notes. Its +3 is a form that was reached from a neighbouring charge, 0.27 eV (9% of the gap) under the search's, and other members may have such a form uncounted."}, {"member": "N_O–v_Zn", "note": "Its own record has further notes. In N_O–v_Zn(+3), N has left its site. In N_O–v_Zn(+2), N has left its site.", "HSE06": 0.01, "r²SCAN": 0.07}, {"member": "N_O–H_i", "note": "It lies on site 3 of O's 4 kinds (2 Ga and 2 Zn at a mean 2.03 Å in the crystal). +3 is never the stable charge. +2 is never the stable charge. Its own record has further notes.", "HSE06": 0.03}, {"member": "N_O–N_O", "note": "It lies on site 1 of O's 4 kinds (2 Ga and 2 Zn at a mean 1.99 Å in the crystal) and site 2 of O's 4 kinds (1 Ga and 3 In at a mean 2.15 Å in the crystal). Its own record has further notes. In N_O–N_O(+3), N has left its site.", "HSE06": 0.03, "r²SCAN": 0.03}, {"member": "F_O–N_O", "note": "It lies on site 1 of O's 4 kinds (2 Ga and 2 Zn at a mean 1.99 Å in the crystal) and site 3 of O's 4 kinds (2 Ga and 2 Zn at a mean 2.03 Å in the crystal). +2 is never the stable charge. Its own record has further notes.", "HSE06": 0.07, "DD-r²SCAN": 0.0, "HISS": 0.01}, {"member": "Mg_Zn–N_O", "note": "It lies on site 1 of O's 4 kinds (2 Ga and 2 Zn at a mean 1.99 Å in the crystal). +3 is never the stable charge. +2 is never the stable charge. Its own record has further notes.", "HSE06": 0.07, "DD-r²SCAN": 0.0, "HISS": 0.01}, {"member": "Al_Ga–N_O", "note": "It lies on site 1 of O's 4 kinds (2 Ga and 2 Zn at a mean 1.99 Å in the crystal). +3 is never the stable charge. Its own record has further notes.", "DD-r²SCAN": 0.01, "HISS": 0.02}, {"member": "N_O–Si_Ga", "note": "It lies on site 3 of O's 4 kinds (2 Ga and 2 Zn at a mean 2.03 Å in the crystal). Its own record has further notes. DD-r²SCAN's rests on an extended curve.", "DD-r²SCAN": 0.04, "HISS": 0.05}, {"member": "N_O–Sn_Ga", "note": "It lies on site 3 of O's 4 kinds (2 Ga and 2 Zn at a mean 2.03 Å in the crystal). +2 is never the stable charge. Its own record has further notes.", "DD-r²SCAN": 0.0, "HISS": 0.01}]}]}